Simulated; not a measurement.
{"formula": "Fe(SO4)F", "space_group": "P-1", "property": "orbital make-up of the electronic states", "method": {"name": "r²SCAN+U (U = 2.5 eV on Fe), with Löwdin's projections of the states", "program": "our DFT code", "known_error": "In our tests on eleven compounds of Cr to Ni, VASP's U, which acts on other orbitals than our DFT code's, gave the d states 1 to 9 points more of the valence edge, in one made the lowest empty state another band's, and moved the d states' centre up by up to 0.4 eV and the anion's p down by up to 0.6 in the five where those were compared, while another choice of orbitals often changes a share by 10 to 60% of itself."}, "notes": ["Our DFT code projects the states on free atoms' orbitals, made orthogonal by Löwdin's method, and our own script averages over energy, so counts and shares are approximate.", "A shell's centre is the mean energy of the middle 80% of its filled states, over all its element's atoms, and its marks are the means around their 10% and 90% points. Its count includes its share of the bonds, so a formally empty shell has one too.", "What a shell has below the lowest energy that is counted, as in the 2s bands of N, O and F, is left out, so its count can be short.", "Energies are from the valence-band top, and states are counted down to −12 eV. A shell may have gaps between its marks, so its centre is a mean and needn't be a level. Weight in a distant band can pull a mark far out, and the centre too.", "The U lowers the filled states of the shell that it acts on and raises the empty ones, so these figures depend on its size.", "The shares of the highest filled and the lowest empty state are means over any states that are degenerate with them. Those within 0.3 eV can differ, since a flatter band nearby can outweigh that state.", "The rest of the states lies in shells that aren't named, such as most elements' outer s, or in no orbital, as between the atoms. Most metals' empty p shells aren't projected on, so their neighbours' counts and shares take in part of that weight.", "The remaining notes are on the crystal's structure and ground state.", "In our tests on oxides, the gap in r²SCAN with a U missed measured ones by 0.5 eV on average, and was about as often too wide as too narrow.", "r²SCAN+U can choose the wrong magnetic order, or give one to a crystal that really has none."], "values": {"filled_shells": {"Fe 3d": {"electrons_per_atom": 5.6, "centre_eV": -5.87, "lower_mark_eV": -7.8, "upper_mark_eV": -2.1}, "S 3p": {"electrons_per_atom": 1.2, "centre_eV": -6.24, "lower_mark_eV": -7.7, "upper_mark_eV": -3.1}, "O 2p": {"electrons_per_atom": 4.9, "centre_eV": -2.99, "lower_mark_eV": -7.5, "upper_mark_eV": -0.4}, "F 2p": {"electrons_per_atom": 5.7, "centre_eV": -3.26, "lower_mark_eV": -5.9, "upper_mark_eV": -1.9}}, "shares_within_0.3_eV_of_the_valence_band_top_percent": {"O 2p": 93, "Fe 3d": 5, "F 2p": 1, "the rest": 1}, "shares_within_0.3_eV_of_the_conduction_band_bottom_percent": {"Fe 3d": 91, "O 2p": 5, "F 2p": 3, "the rest": 1}, "shares_of_the_highest_filled_state_percent": {"O 2p": 92, "Fe 3d": 6, "F 2p": 1, "the rest": 1}, "shares_of_the_lowest_empty_state_percent": {"Fe 3d": 92, "O 2p": 5, "S 3p": 1, "F 2p": 1, "the rest": 1}}, "structure": {"cell": {"a": 5.185, "b": 5.148, "c": 7.374, "alpha": 68.37, "beta": 68.73, "gamma": 84.44}, "sites": [["Fe", "1a", 0, 0, 0], ["Fe", "1g", 0, 0.5, 0.5], ["S", "2i", 0.3624, 0.0719, 0.262], ["O", "2i", 0.2429, 0.2086, 0.4162], ["O", "2i", 0.2249, 0.1639, 0.1059], ["O", "2i", 0.3409, 0.8458, 0.8421], ["O", "2i", 0.3305, 0.7651, 0.3705], ["F", "2i", 0.0597, 0.3465, 0.7634]], "relaxed_in": "r²SCAN+U (U = 2.5 eV on Fe)", "starting_structure": "a calculated one from the Materials Project"}, "ground_state": {"method": "r²SCAN+U", "program": "our DFT code", "energy_above_hull_meV_per_atom": 0, "magnetic_order": "antiferromagnetic"}, "run_times": {"this_property": ["Our DFT code, r²SCAN+U single point with density of states (28 atoms, 4×4×4 k-mesh, 648-point k-mesh for the density of states, spin-polarised): 3.4 min on 16 vCPUs (AMD EPYC)."]}}